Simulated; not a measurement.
{"formula": "Ag2BeSnS4", "space_group": "I-4", "property": "point defect", "of": {"defect": "Be on Sn's site"}, "method": {"name": "DD-RSH-CAM supercell at one k-point, with the atoms held where r²SCAN left them after a search in PBEsol, and corrected for its size", "program": "VASP 6.6.1, with our DFT code for the band gap and the permittivities, and pydefect 0.10.1 for the correction"}, "notes": ["Charges from 0 to −2 were calculated, in a supercell of 48 atoms whose images lie 10.4 Å apart. There, at one mean-value k-point, away from Γ, VASP relaxed eight defect structures with PBEsol, and then, with r²SCAN, the best at each charge that the defect held. A relaxation stops, often at its first step in the second functional, once it is predicted to gain under 4 meV more in the first or 8 meV in the second, and that gain is counted. One that runs out of steps may have up to 50 meV left. The size correction (after Kumagai and Oba) uses a static permittivity of 9.5 to 9.7 by axis.", "VASP then ran DD-RSH-CAM on three of the defect's structures and on the perfect cell, with the atoms held. Those are the states that were stable in r²SCAN or might become so, and the hybrid hasn't tested any other charge. The valence-band top is the perfect cell's highest level, moved by r²SCAN's step from its k-point to the true top, and the gap of 2.5 eV is DD-RSH-CAM's by our DFT code. These values leave out spin–orbit coupling, which hardly changes the ground state's gap. DD-RSH-CAM's share of exact exchange falls from 100% at short range to 15% at long range, which is the inverse of the crystal's electronic permittivity, and is half way between at 0.4 Å.", "Each charge's spin was chosen at a k-point that splits degenerate levels, and in PBEsol unless another came close there, so a higher one may be the true one. Only the nearest neighbours are listed, so longer bonds may be left out.", "The remaining notes are on the crystal's structure and ground state.", "r²SCAN puts Cu's and Ag's filled d levels too high, so such a compound's gap is typically 0.6 to 1.1 eV too narrow, and can close."], "caution": "Some of these results are doubtful; see the notes after them.", "values": {"host_band_gap_eV": 2.52, "stable_charges": [0, -1, -2], "further_charges_may_be_stable": true, "transition_levels": [{"charges": "0/-1", "above_valence_band_eV": 0.68, "below_conduction_band_eV": 1.84}, {"charges": "-1/-2", "above_valence_band_eV": 1.01, "below_conduction_band_eV": 1.51}]}, "structure": {"cell": {"a": 5.734, "c": 10.32}, "sites": [["Ag", "2a", 0, 0, 0], ["Ag", "2c", 0, 0.5, 0.25], ["Be", "2b", 0, 0, 0.5], ["Sn", "2d", 0, 0.5, 0.75], ["S", "8g", 0.2079, 0.2273, 0.6133]], "relaxed_in": "r²SCAN", "starting_structure": "a calculated one from the Alexandria database"}, "ground_state": {"method": "r²SCAN", "program": "our DFT code", "energy_above_hull_meV_per_atom": 2, "magnetic_order": "none"}, "notes_on_the_results": {"notes": ["As the Fermi level rises through the gap, the defect's charge goes from 0 to −1, then −2. (0/−1) lies 0.68 eV above the valence-band top and 1.84 eV below the conduction-band bottom. (−1/−2) lies 1.01 eV above the valence-band top and 1.51 eV below the conduction-band bottom. No positive state was found to be stable in the gap.", "Counting from the valence-band top, the study from r²SCAN's energies, in HSE06's gap of 2.1 eV, has (0/−2) at 0.66 eV. That puts (0/−2) 1.41 eV below HSE06's conduction-band bottom. Not all of that study's levels are settled.", "At a charge of −2, it has 4 S at 2.15 Å, where Sn had 4 S at 2.42 Å. At a charge of −1, with one unpaired electron and 36% of the atoms' spin on two S, it has 4 S at 2.15 Å, where Sn had 4 S at 2.42 Å. At a charge of 0, with two unpaired electrons and 45% of the atoms' spin on four S, it has 4 S at 2.15 Å, where Sn had 4 S at 2.42 Å.", "No run was made at a positive charge, since the search stops where PBEsol shows no level of the defect's own for more holes, so such a state isn't ruled out."], "on_the_method": {"known_error": "This sort of defect wasn't checked systematically, but donors' levels deeper than 0.1 eV were 0.4 eV from measured ones on average, and anion vacancies' 0.2 eV."}}, "run_times": {"this_property": ["Our DFT code, r²SCAN DFPT permittivity and Born charges with their ground state (8 atoms, 128 k-points, further k-points of its own for the field's response): 26 s on 16 vCPUs (AMD EPYC).", "Our DFT code, RPA@r²SCAN dielectric matrix at one q-point with its ground state (8 atoms, 4 k-points, 708 empty bands, 150 eV screening cutoff): 12 s on 16 vCPUs (AMD EPYC).", "Our DFT code, DD-RSH-CAM single point (8 atoms, 5×5×5 k-mesh): 62 s on 16 vCPUs (AMD EPYC).", "Our DFT code, DD-RSH-CAM's screened stand-in single point with band energies (8 atoms, 5×5×5 k-mesh, bands at 3 k-points): 88 s on 16 vCPUs (AMD EPYC).", "Our DFT code, r²SCAN single point (8 atoms, 4×4×4 k-mesh): 7 s on 4 vCPUs (AMD EPYC).", "Our DFT code, HSE06 single point with band energies (8 atoms, 5×5×5 k-mesh, bands at 3 k-points): 65 s on 16 vCPUs (AMD EPYC).", "Our DFT code, r²SCAN single point with band energies (8 atoms, 5×5×5 k-mesh, bands at 4 k-points): 8 s on 4 vCPUs (AMD EPYC).", "Our DFT code, r²SCAN DFPT Γ-point phonons, permittivity and Born charges with their ground state (8 atoms, 128 k-points, further k-points of its own for the field's response): 47 s on 16 vCPUs (AMD EPYC).", "pydefect, finite-size charge corrections, 14 runs: 2 to 3 s each on 4 vCPUs (AMD EPYC), summing to 33 s.", "Its runs, timed or not, include those on the perfect crystal, and the semilocal search for the defect's structures."]}}